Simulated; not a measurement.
{"formula": "C5H6CoO4", "space_group": "P2/c", "property": "band gap and magnetic moments under pressure", "method": {"name": "r²SCAN+rVV10, from cells of slightly less and more volume with the shape and atoms relaxed, at 0 K", "program": "dft", "known_error": "In our tests of r²SCAN on nine mostly stiff crystals without moments, the gap's dE/d ln V was on average 1.0 eV from the measured one and its dE/dP 7 meV per GPa, though a soft crystal's error per GPa can be many times that, and those tests say nothing of a magnet's slopes."}, "notes": ["The remaining notes are on the crystal's structure and ground state.", "Without a U, the gap in r²SCAN+rVV10 of a compound with moments on an open d shell can be several times too narrow.", "r²SCAN+rVV10 can choose the wrong magnetic order, or give one to a crystal that really has none."], "caution": "Some of these results are doubtful; see the notes after them.", "structure": {"cell": {"a": 13.595, "b": 4.726, "c": 9.074, "beta": 88.82}, "sites": [["Co", "4g", 0.2525, 0.0268, -0.0044], ["H", "4g", 0.0364, 0.3776, 0.1686], ["H", "4g", 0.0433, 0.1641, 0.9071], ["H", "4g", 0.1236, 0.4517, 0.8947], ["H", "4g", 0.386, 0.2596, 0.2391], ["H", "4g", 0.47, 0.246, 0.0931], ["H", "4g", 0.4586, 0.2803, 0.8247], ["C", "2e", 0, 0.5151, 0.25], ["C", "2f", 0.5, 0.58, 0.25], ["C", "4g", 0.0776, 0.3119, 0.8286], ["C", "4g", 0.1464, 0.1436, 0.7311], ["C", "4g", 0.3583, 0.448, 0.5707], ["C", "4g", 0.4296, 0.3947, 0.1645], ["O", "4g", 0.1348, 0.1365, 0.5932], ["O", "4g", 0.2175, 0.0088, 0.7872], ["O", "4g", 0.2878, 0.424, 0.0101], ["O", "4g", 0.3692, 0.1841, 0.5536]], "relaxed_in": "r²SCAN+rVV10", "starting_structure": "a measured one from the Crystallography Open Database"}, "values": {"gap_slope_with_pressure_meV_per_GPa": -44.4, "gap_slope_with_log_volume_eV": 0.73, "least_direct_gap_slope_with_log_volume_eV": 0.75, "log_moment_slope_with_log_volume": 0.07, "hydrostatic_bulk_modulus_GPa": 16.5}, "ground_state": {"method": "r²SCAN+rVV10", "program": "dft", "energy_above_hull_meV_per_atom": 121, "band_gap_eV": 2.45, "magnetic_order": "antiferromagnetic"}, "notes_on_the_results": {"notes": ["With 2% less and more volume (steps of 0.02 in ln V), and the shape and atoms relaxed, in the same magnetic order, the pressure changes by +0.35 and −0.31 GPa, which is a bulk modulus of 16.5 GPa. Each 1% of volume changes a by 0.17%, b by 0.33% and c by 0.49%, and the angles too.", "The r²SCAN+rVV10 gap changes by −15 meV when squeezed and by +14 meV when stretched, so dE/d ln V is 0.73 eV and dE/dP is −44.4 meV per GPa.", "The gap stays direct, so the least direct gap has nearly the same slope.", "The integral of the spin density's size, which is 0.18 μB per atom, changes by −0.13% when squeezed and by +0.13% when stretched, so d ln m/d ln V is 0.07.", "A slope of under 1 eV in the volume is within the method's error, so even its sign is unsure.", "The remaining notes are on the crystal's structure and ground state.", "Its volume ends 7% smaller than in the measured structure from which it began."]}, "run_times": {"this_property": ["r²SCAN+rVV10 relaxation in a fixed cell, 9 runs (128 atoms, 36 k-points, spin-polarised): from 77 s (4 steps) to 5.7 min (8 steps) on 16 vCPUs, summing to 29 min.", "r²SCAN+rVV10 single point with band energies, 3 runs (128 atoms, 36 k-points, bands at 38 k-points, spin-polarised): 84 s to 2.7 min each on 16 vCPUs, summing to 6.8 min.", "Together these used 9.6 vCPU-hours."]}}